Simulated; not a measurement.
{"formula": "KAsP2O8", "space_group": "R-3", "property": "orbital make-up of the electronic states", "method": {"name": "r²SCAN, with Löwdin's projections of the states", "program": "our DFT code", "known_error": "In our tests on 61 crystals, our DFT code and VASP agreed within 0.05 eV on a centre and 1 point on a share nine times in ten, but another choice of orbitals often changes a share by 10 to 60% of itself, and typically moves a centre by 0.1 eV, or by 0.3 for an early metal's d and 0.7 for a metal's p."}, "notes": ["Our DFT code projects the states on free atoms' orbitals, made orthogonal by Löwdin's method, and our own script averages over energy, so counts and shares are approximate.", "A shell's centre is the mean energy of the middle 80% of its filled states, over all its element's atoms, and its marks are the means around their 10% and 90% points. Its count includes its share of the bonds, so a formally empty shell has one too.", "What a shell has below the lowest energy that is counted, as in the 2s bands of N, O and F, is left out, so its count can be short.", "Energies are from the valence-band top, and states are counted down to −12 eV, or −17 for K 3p and As 4s. A shell may have gaps between its marks, so its centre is a mean and needn't be a level. Weight in a distant band can pull a mark far out, and the centre too.", "The shares of the highest filled and the lowest empty state are means over any states that are degenerate with them. Those within 0.3 eV can differ, since a flatter band nearby can outweigh that state.", "The rest of the states lies in shells that aren't named, such as most elements' outer s, or in no orbital, as between the atoms. Most metals' empty p shells aren't projected on, so their neighbours' counts and shares take in part of that weight.", "The remaining notes are on the crystal's structure and ground state.", "The gap in r²SCAN is typically 20 to 30% too narrow, by our tests."], "values": {"filled_shells": {"K 3p": {"electrons_per_atom": 6.0, "centre_eV": -10.38, "lower_mark_eV": -10.5, "upper_mark_eV": -10.3}, "As 4s": {"electrons_per_atom": 0.6, "centre_eV": -11.6, "lower_mark_eV": -12.6, "upper_mark_eV": -5.5}, "As 4p": {"electrons_per_atom": 1.2, "centre_eV": -7.85, "lower_mark_eV": -9.4, "upper_mark_eV": -3.7}, "P 3p": {"electrons_per_atom": 1.1, "centre_eV": -5.26, "lower_mark_eV": -9.0, "upper_mark_eV": -1.7}, "O 2p": {"electrons_per_atom": 5.0, "centre_eV": -2.82, "lower_mark_eV": -7.5, "upper_mark_eV": -0.4}}, "shares_within_0.3_eV_of_the_valence_band_top_percent": {"O 2p": 97, "P 3p": 1, "the rest": 2}, "shares_within_0.3_eV_of_the_conduction_band_bottom_percent": {"As 4s": 39, "O 2p": 37, "P 3p": 6, "the rest": 18}, "shares_of_the_highest_filled_state_percent": {"O 2p": 98, "P 3p": 1, "the rest": 2}, "shares_of_the_lowest_empty_state_percent": {"As 4s": 34, "O 2p": 30, "the rest": 35}}, "structure": {"cell": {"a": 4.615, "c": 25.45}, "sites": [["K", "3a", 0, 0, 0], ["As", "3b", 0, 0, 0.5], ["P", "6c", 0, 0, 0.2312], ["O", "6c", 0, 0, 0.2893], ["O", "18f", 0.0008, 0.3714, 0.8756]], "relaxed_in": "r²SCAN", "starting_structure": "a calculated one from the Alexandria database"}, "ground_state": {"method": "r²SCAN", "program": "our DFT code", "energy_above_hull_meV_per_atom": 0, "magnetic_order": "none"}, "notes_on_the_results": {"notes": ["The highest energy at which K 3p holds most of the states is −10.30 eV, and the next band begins 0.50 eV above that."]}, "run_times": {"this_property": ["Our DFT code, r²SCAN single point with density of states (12 atoms, 7×7×7 k-mesh, 14×14×14 k-mesh for the density of states): 41 s on 16 vCPUs (Intel Xeon)."]}}